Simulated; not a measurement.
{"material": "amorphous SiO₂/largely crystalline HfO₂ with an oxide layer of 50% La and 50% W, at 10.9×10¹⁴ cations/cm²", "family": "thinner and thicker dipole layers between amorphous silica and largely crystalline hafnia", "design": {"dopant": "W", "codopant": "La", "share": 50, "cations": 12}, "added_cations_1e14_per_cm2": {"La": 5.44, "W": 5.44}, "method": "Learned potentials made this structure. NEP89 quenched the two films, and PET-MAD relaxed them, and then, with every mass set to 25 u, melted the middle of the stack at 5000 K, held it at 3200 K for 4.5 ps, cooled it to 1400 K in 9 ps and then to 100 K, and relaxed it. r²SCAN at 500 eV (PAW, Γ point, dipole correction) then relaxed it for up to 12 steps, towards 0.12 eV/Å. Atoms tagged 0 stayed where the potentials put them, and those tagged 2 moved as one body. The undoped stacks' and crystalline oxides' values were calculated beforehand in the DFT code, with the same PAW files. A threshold shift is the vacuum step of a blank, which is the same stack with a layer of HfO₂, less this stack's. The blank's layer has as many cations as this one. What HSE06 adds to the blank is taken from a blank with eight. No cell was tested for whether bonds still join the silica to the hafnia.", "check_against_measurements": "At this dose the method failed its check. With La, Al and Y, mean shifts from the blank were 0.37 V off, where predicting no shift gives 0.29, though the three came out in the measured order. From the stack with no layer, which wasn't the check's zero, they were 0.20 V off. The measured values were interpolated or scaled from other doses, and the other elements and quantities are unchecked at this one. Measured with La alone, in other stacks: −55 mV for each 10¹⁴/cm² (Suarez-Segovia et al., IEEE Electron Device Letters), and −0.35 V from a cap of unknown dose (Sato et al., VLSI Symposium 2008). No measured shift was compared for W.", "limits": "There is no silicon channel, gate metal or fixed charge, and the layer was put at the interface by hand. The potentials have no explicit long-range electrostatics. PET-MAD's energies favour large dipoles more than r²SCAN's do, so it probably exaggerates differences between layers. The slab's free faces can set its gap. The melt's height is fixed by an assumed volume for each oxide, which the added thickness mostly repeats.", "note": "This is one small glass. Its step scatters from glass to glass by 0.6 to 1.2 V, depending on the layer, so only the mean of many is a prediction. A state's shares are as the DFT code divides it among the atoms, and another division would give other shares.", "zero_of_the_shifts": "The blank only adds HfO₂ to HfO₂, which should shift nothing, yet its vacuum step lies 0.41 ± 0.05 V from that of the stack with no layer, for an unknown cause. So the zero of these shifts is unsure by about that much, and those from the blank were mostly more negative than the measured ones.", "threshold_shift_of_all_cells_V": {"mean": -0.725, "standard_error": 0.071, "cells": 125, "mean_from_the_stack_with_no_layer": -0.318}, "r2SCAN": {"vacuum_step_hafnia_less_silica_eV": -1.598, "slab_gap_eV": 2.834, "highest_filled_state_shares": {"O": 0.93, "Si": 0.02, "Hf": 0.0, "La": 0.04, "W": 0.0}, "lowest_empty_state_shares": {"O": 0.38, "Si": 0.01, "Hf": 0.0, "La": 0.03, "W": 0.58}, "threshold_shift_V": 0.033, "largest_force_left_eV_per_angstrom": 0.113, "dopants": {"La": {"effective_coordination_number": 5.85, "oxygen_bond_angstrom": 2.44, "share_of_its_oxygens_on_Si": 0.19, "share_of_its_oxygens_on_Hf": 0.32}, "W": {"effective_coordination_number": 4.28, "oxygen_bond_angstrom": 1.821, "share_of_its_oxygens_on_Si": 0.19, "share_of_its_oxygens_on_Hf": 0.19}}, "Si_O_Si_bridges": 43, "oxygens_on_one_Si": 10, "O_O_bonds": 0}, "structure_from_the_learned_potentials": {"cell_angstrom": [10.5, 10.5, 32.0], "elements": "O O O O O O Si O O O O O Si Si O O Si O O Si O O Si Si O O O Si O Si Si O O O O O Si O O O Si O O Si Si Si O Si Si Si Si Si O O Si Si O O O O O Si O O Si O O O O O O O Hf O Hf Hf O Hf Hf Hf O Hf O O O O O O O Hf Hf O Hf Hf O O O O Hf O O O Hf O O O O Hf O O O O O Hf O O O Hf Hf Hf O Hf O O O Hf Hf O O O O O O O O O O Hf Hf O O O Hf O O La O W O La La O O O O O La O W O O O O O O O W O O La W O O W O W O O O O O La O", "tags": "110111010000111101000011111101010110011010100010111110011111100110000001211121212222122121212111212211212112111221112111122221221122122221211122111111111111111111111111111111111111111", "positions_angstrom": [[9.082, 4.062, 10.655], [1.135, 4.473, 14.951], [5.738, 10.232, 6.315], [2.663, 5.446, 12.923], [1.371, 4.041, 11.132], [4.676, 1.398, 10.537], [6.43, 6.566, 7.543], [10.41, 6.08, 11.707], [1.25, 0.537, 7.428], [0.655, 1.933, 5.307], [3.642, 8.702, 6.753], [6.142, 5.999, 9.065], [5.17, 2.414, 11.733], [4.799, 6.316, 9.961], [10.056, 1.339, 9.114], [4.04, 8.853, 12.505], [0.728, 7.141, 7.944], [2.242, 1.792, 9.491], [9.621, 7.134, 5.397], [8.644, 1.46, 8.282], [10.139, 5.967, 7.701], [3.02, 0.403, 5.635], [2.881, 4.482, 11.622], [0.269, 3.273, 14.322], [6.775, 8.905, 12.267], [9.992, 3.841, 13.028], [9.376, 8.374, 11.451], [10.346, 4.475, 11.575], [0.461, 9.756, 5.202], [5.417, 8.017, 12.491], [0.999, 1.764, 8.464], [3.701, 5.195, 10.395], [2.16, 6.698, 7.291], [0.71, 7.4, 9.545], [6.381, 3.392, 11.16], [4.944, 6.432, 6.828], [1.363, 0.512, 5.811], [7.71, 2.433, 9.162], [8.362, 1.76, 11.728], [7.773, 0.113, 8.056], [3.508, 0.757, 9.641], [8.379, 9.39, 5.885], [9.663, 2.565, 15.271], [7.14, 9.61, 6.942], [4.124, 10.233, 6.692], [3.674, 7.267, 7.464], [5.707, 1.639, 13.027], [10.28, 2.947, 6.292], [0.238, 7.521, 11.083], [8.317, 8.529, 12.69], [2.679, 9.302, 11.734], [7.895, 2.907, 10.704], [1.409, 7.078, 14.649], [0.056, 8.493, 7.348], [9.87, 8.713, 5.896], [1.806, 0.654, 13.916], [2.039, 0.093, 12.463], [1.543, 8.166, 11.802], [3.821, 3.262, 12.089], [8.812, 9.598, 13.787], [1.353, 2.173, 13.809], [9.252, 5.818, 6.345], [8.962, 2.128, 6.83], [5.364, 6.928, 11.33], [2.142, 5.671, 14.454], [9.746, 4.379, 5.701], [3.961, 7.389, 9.059], [6.796, 8.162, 7.606], [7.65, 5.815, 6.75], [4.055, 0.388, 8.186], [0.745, 3.134, 7.608], [3.003, 9.837, 10.258], [5.3, 6.66, 25.268], [1.907, 6.953, 23.159], [5.356, 0.507, 21.354], [8.838, 5.638, 21.478], [5.299, 2.776, 26.741], [7.06, 8.268, 22.529], [3.549, 4.072, 26.371], [1.721, 0.438, 21.433], [1.8, 2.776, 26.743], [7.051, 9.323, 26.369], [0.05, 0.293, 24.983], [7.049, 2.822, 24.787], [5.251, 1.672, 23.077], [5.302, 8.028, 26.739], [5.299, 10.468, 26.793], [1.652, 1.563, 16.951], [3.547, 2.821, 24.786], [1.813, 5.713, 21.567], [3.55, 9.322, 26.369], [8.714, 9.462, 22.823], [7.047, 4.072, 26.371], [0.092, 3.09, 22.689], [3.729, 10.22, 17.483], [3.17, 0.414, 14.853], [3.55, 0.294, 24.979], [1.308, 9.11, 17.134], [8.797, 6.658, 25.269], [0.053, 8.073, 24.782], [3.555, 1.749, 21.134], [8.845, 1.706, 23.14], [0.05, 9.32, 26.37], [1.818, 1.701, 23.113], [3.551, 5.545, 24.982], [8.662, 6.92, 23.103], [7.076, 1.673, 21.305], [1.799, 6.658, 25.267], [0.061, 1.744, 21.199], [7.204, 4.618, 14.351], [8.829, 4.205, 22.888], [8.8, 8.027, 26.74], [8.799, 10.469, 26.798], [7.046, 3.114, 22.679], [5.479, 1.392, 19.15], [5.417, 9.49, 22.747], [0.05, 2.82, 24.789], [8.847, 0.503, 21.445], [0.028, 8.397, 22.7], [3.534, 3.09, 22.688], [0.481, 3.375, 18.51], [5.301, 1.409, 25.268], [3.551, 8.071, 24.784], [1.799, 5.218, 26.794], [5.299, 5.218, 26.796], [5.26, 5.609, 21.321], [1.799, 1.408, 25.271], [8.801, 2.777, 26.744], [3.466, 4.442, 21.016], [5.258, 4.224, 22.838], [8.796, 5.218, 26.797], [7.048, 5.544, 24.981], [1.855, 9.431, 22.846], [7.053, 8.073, 24.783], [1.799, 8.026, 26.738], [7.052, 0.296, 24.981], [1.8, 10.468, 26.796], [3.623, 8.353, 22.663], [0.048, 4.072, 26.373], [0.048, 9.73, 21.128], [5.313, 6.911, 23.007], [1.832, 4.228, 22.994], [8.801, 1.41, 25.272], [0.047, 5.544, 24.983], [3.556, 7.244, 17.49], [9.68, 1.661, 17.417], [1.876, 0.452, 19.41], [8.04, 9.431, 18.725], [0.175, 4.478, 21.107], [7.773, 1.355, 13.779], [2.937, 2.447, 18.914], [1.519, 6.265, 19.475], [8.981, 8.036, 19.159], [5.082, 5.523, 18.9], [4.826, 3.266, 17.176], [2.655, 4.636, 17.858], [7.221, 6.265, 18.321], [3.63, 9.71, 21.009], [4.044, 5.592, 17.239], [8.161, 6.789, 16.103], [8.646, 0.66, 19.312], [5.612, 7.22, 13.922], [6.974, 1.298, 16.544], [0.029, 6.934, 21.402], [3.442, 5.498, 15.456], [7.018, 6.923, 20.958], [6.984, 6.251, 14.804], [5.823, 5.878, 16.336], [8.204, 7.101, 13.54], [10.157, 8.196, 15.449], [0.331, 5.177, 18.634], [7.031, 4.488, 21.092], [0.834, 10.314, 14.931], [2.313, 10.484, 16.471], [9.165, 5.427, 19.336], [6.218, 2.319, 17.772], [0.082, 5.938, 17.104], [8.882, 9.826, 17.135], [3.529, 7.046, 21.087], [7.139, 9.68, 20.736], [6.523, 8.68, 18.194], [2.604, 8.597, 19.176], [7.545, 3.416, 18.17]]}, "structure_after_r2SCAN": {"cell_angstrom": [10.5, 10.5, 32.0], "elements": "O O O O O O Si O O O O O Si Si O O Si O O Si O O Si Si O O O Si O Si Si O O O O O Si O O O Si O O Si Si Si O Si Si Si Si Si O O Si Si O O O O O Si O O Si O O O O O O O Hf O Hf Hf O Hf Hf Hf O Hf O O O O O O O Hf Hf O Hf Hf O O O O Hf O O O Hf O O O O Hf O O O O O Hf O O O Hf Hf Hf O Hf O O O Hf Hf O O O O O O O O O O Hf Hf O O O Hf O O La O W O La La O O O O O La O W O O O O O O O W O O La W O O W O W O O O O O La O", "tags": "110111010000111101000011111101010110011010100010111110011111100110000001211121212222122121212111212211212112111221112111122221221122122221211122111111111111111111111111111111111111111", "positions_angstrom": [[9.18, 4.137, 10.644], [1.251, 4.596, 15.046], [5.738, 10.232, 6.315], [2.776, 5.507, 13.046], [1.456, 4.158, 11.2], [4.719, 1.538, 10.483], [6.43, 6.566, 7.543], [10.48, 6.225, 11.643], [1.25, 0.537, 7.428], [0.655, 1.933, 5.307], [3.642, 8.702, 6.753], [6.142, 5.999, 9.065], [5.246, 2.49, 11.716], [4.847, 6.39, 9.99], [10.061, 1.323, 9.106], [4.194, 8.972, 12.561], [0.728, 7.141, 7.944], [2.244, 1.8, 9.491], [9.621, 7.134, 5.397], [8.644, 1.46, 8.282], [10.139, 5.967, 7.701], [3.02, 0.403, 5.635], [2.964, 4.562, 11.726], [0.349, 3.484, 14.284], [6.944, 9.02, 12.268], [10.043, 4.154, 13.071], [9.552, 8.565, 11.484], [10.42, 4.625, 11.568], [0.461, 9.756, 5.202], [5.577, 8.142, 12.485], [0.999, 1.764, 8.464], [3.79, 5.283, 10.516], [2.16, 6.698, 7.291], [0.779, 7.488, 9.524], [6.465, 3.47, 11.171], [4.944, 6.432, 6.828], [1.363, 0.512, 5.811], [7.767, 2.438, 9.217], [8.478, 1.91, 11.827], [7.773, 0.113, 8.056], [3.555, 0.823, 9.636], [8.379, 9.39, 5.885], [9.758, 2.736, 15.214], [7.14, 9.61, 6.942], [4.124, 10.233, 6.692], [3.674, 7.267, 7.464], [5.797, 1.678, 12.981], [10.28, 2.947, 6.292], [0.368, 7.662, 11.07], [8.491, 8.683, 12.717], [2.834, 9.395, 11.771], [7.989, 2.984, 10.734], [1.448, 7.233, 14.634], [0.056, 8.493, 7.348], [9.87, 8.713, 5.896], [1.975, 0.95, 13.838], [2.224, 0.216, 12.472], [1.7, 8.256, 11.788], [3.902, 3.321, 12.148], [8.944, 9.754, 13.836], [1.37, 2.404, 13.619], [9.252, 5.818, 6.345], [8.962, 2.128, 6.83], [5.474, 7.097, 11.287], [2.222, 5.836, 14.548], [9.746, 4.379, 5.701], [3.961, 7.389, 9.059], [6.796, 8.162, 7.606], [7.65, 5.815, 6.75], [4.055, 0.388, 8.186], [0.745, 3.134, 7.608], [3.152, 9.892, 10.287], [5.566, 7.466, 25.335], [2.181, 7.738, 23.226], [5.596, 1.28, 21.443], [9.1, 6.427, 21.521], [5.566, 3.582, 26.808], [7.311, 9.049, 22.594], [3.816, 4.878, 26.438], [1.976, 1.173, 21.519], [2.066, 3.582, 26.81], [7.317, 10.129, 26.436], [0.316, 1.099, 25.05], [7.316, 3.628, 24.854], [5.488, 2.464, 23.138], [5.568, 8.834, 26.806], [5.566, 11.274, 26.86], [1.67, 2.054, 16.948], [3.814, 3.627, 24.853], [2.089, 6.493, 21.638], [3.816, 10.128, 26.436], [8.949, 10.257, 22.913], [7.314, 4.878, 26.438], [0.36, 3.863, 22.734], [3.894, 10.971, 17.465], [3.311, 0.976, 14.829], [3.816, 1.1, 25.046], [1.569, 9.618, 17.201], [9.064, 7.464, 25.336], [0.32, 8.879, 24.849], [3.767, 2.53, 21.17], [9.11, 2.501, 23.196], [0.316, 10.126, 26.437], [2.08, 2.482, 23.181], [3.817, 6.351, 25.049], [8.927, 7.715, 23.163], [7.324, 2.438, 21.378], [2.066, 7.464, 25.334], [0.325, 2.499, 21.256], [7.425, 4.87, 14.628], [9.111, 4.998, 22.918], [9.066, 8.833, 26.807], [9.066, 11.275, 26.865], [7.321, 3.895, 22.733], [5.676, 2.058, 19.243], [5.679, 10.281, 22.853], [0.317, 3.626, 24.856], [9.095, 1.264, 21.514], [0.261, 9.166, 22.774], [3.786, 3.87, 22.744], [0.692, 4.018, 18.608], [5.567, 2.215, 25.335], [3.817, 8.877, 24.851], [2.066, 6.024, 26.861], [5.566, 6.024, 26.862], [5.524, 6.364, 21.408], [2.066, 2.214, 25.338], [9.067, 3.583, 26.811], [3.741, 5.251, 21.158], [5.539, 4.999, 22.926], [9.062, 6.024, 26.864], [7.315, 6.35, 25.048], [2.107, 10.203, 22.925], [7.32, 8.879, 24.85], [2.066, 8.832, 26.805], [7.318, 1.102, 25.048], [2.067, 11.274, 26.863], [3.888, 9.133, 22.738], [0.315, 4.878, 26.44], [0.275, 10.493, 21.231], [5.571, 7.7, 23.079], [2.075, 5.014, 23.073], [9.068, 2.216, 25.339], [0.314, 6.35, 25.05], [3.774, 7.833, 17.428], [9.765, 2.43, 17.496], [2.117, 1.035, 19.495], [8.228, 10.124, 18.791], [0.478, 5.237, 21.119], [7.828, 1.463, 13.855], [3.081, 2.989, 18.864], [1.754, 7.052, 19.55], [9.187, 8.743, 19.218], [5.284, 6.206, 18.988], [4.934, 3.896, 17.264], [2.84, 5.298, 18.126], [7.418, 6.938, 18.404], [3.902, 10.482, 21.111], [4.232, 6.157, 17.315], [8.343, 7.24, 16.164], [8.852, 1.357, 19.381], [5.789, 7.346, 13.91], [7.073, 1.938, 16.628], [0.284, 7.697, 21.486], [3.497, 5.833, 15.604], [7.283, 7.675, 21.035], [7.196, 6.545, 14.889], [5.982, 6.364, 16.418], [8.386, 7.248, 13.553], [10.408, 8.532, 15.558], [0.632, 5.84, 18.762], [7.287, 5.241, 21.14], [1.077, 10.593, 14.909], [2.442, 11.03, 16.449], [9.428, 6.146, 19.388], [6.366, 2.989, 17.849], [0.369, 6.519, 17.192], [9.019, 10.508, 17.194], [3.796, 7.837, 21.147], [7.367, 10.418, 20.828], [6.698, 9.334, 18.318], [3.012, 9.281, 19.205], [7.715, 4.082, 18.211]]}, "run_times": ["melt and quench of 2 cells with the learned potential PET-MAD, 64 runs (183 atoms): 2,870 to 6,989 s each on 4 vCPUs (AMD EPYC, Intel Xeon).", "r²SCAN relaxation, 127 runs (183 atoms): 169 to 1,057 s each on 16 vCPUs (AMD EPYC, Intel Xeon).", "HSE06 single point, 3 runs (183 atoms): 567 to 1,254 s each on 16 vCPUs (AMD EPYC, Intel Xeon)."]}